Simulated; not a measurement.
{"formula": "RbVO2(IO3)2", "space_group": "P-1", "property": "Bader charges", "method": {"name": "r²SCAN, with Bader's analysis of the density", "program": "our DFT code", "known_error": "In our tests on over 100 crystals, our DFT code's and VASP's mean charges of an element differed by 0.01 e in the median, and by about 0.3 e at most, in perchlorates, where our DFT code's match a calculation with all the electrons."}, "notes": ["Sites are numbered by element in the order of the structure's list, and are given only where an element's atoms differ by 0.05 e or more.", "A Bader charge is not an oxidation state: in a salt it's usually smaller, and in an alloy it also counts how the atoms share the space.", "Our own script averages the atoms' charges, and gives any maximum of the density on a bond between two like atoms of a non-metal or metalloid to those atoms.", "The values leave out spin–orbit coupling.", "The remaining notes are on the crystal's structure and ground state.", "In a chromate or an alkali metal's vanadate, the gap in r²SCAN can be too wide, as four were by 15 to 23% in our tests."], "values": {"mean_charges_e": {"Rb": 0.91, "V": 2.26, "I": 2.7, "O": -1.07}, "charges_of_unlike_sites_e": {"O1": -1.12, "O2": -1.16, "O3": -1.12, "O4": -1.12, "O5": -1.11, "O6": -0.91, "O7": -0.9, "O8": -1.13}, "mean_basin_volumes_Å3": {"Rb": 26.7, "V": 7.1, "I": 16.6, "O": 16.0}}, "structure": {"cell": {"a": 5.257, "b": 8.072, "c": 9.783, "alpha": 71.81, "beta": 91.01, "gamma": 88.88}, "sites": [["Rb", "2i", 0.2375, 0.3059, 0.4163], ["V", "2i", 0.2641, 0.8658, 0.8025], ["I", "2i", 0.1781, 0.3523, 0.9413], ["I", "2i", 0.2439, 0.8685, 0.2673], ["O", "2i", 0.0131, 0.0289, 0.6595], ["O", "2i", 0.0688, 0.1745, 0.1006], ["O", "2i", 0.1279, 0.5369, 0.1133], ["O", "2i", 0.1774, 0.2353, 0.8097], ["O", "2i", 0.2782, 0.6718, 0.4137], ["O", "2i", 0.304, 0.684, 0.7661], ["O", "2i", 0.424, 0.85, 0.9509], ["O", "2i", 0.5016, 0.0103, 0.671]], "relaxed_in": "r²SCAN", "starting_structure": "a measured one from the Crystallography Open Database"}, "ground_state": {"method": "r²SCAN", "program": "our DFT code", "energy_above_hull_meV_per_atom": 0, "magnetic_order": "none"}, "run_times": {"this_property": ["Our DFT code, r²SCAN single point with Bader charges (24 atoms, 112 k-points): 25 s on 16 vCPUs (AMD EPYC)."]}}